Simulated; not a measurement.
{"material": "amorphous Hf₀.₇Nb₀.₃O₁.₈₄N₀.₂ on InGaAs₂", "family": "amorphous insulators on silicon, germanium and other cubic channels", "design": {"channel": "InGaAs2", "host": "Hf", "guest": "Nb", "share": 0.3, "nitrogen": 0.1}, "what": "one periodic stack of amorphous Hf₀.₇Nb₀.₃O₁.₈₄N₀.₂ and InGaAs₂(001), with two interfaces", "formula": "Ga24Hf32In24Nb14As40N10O96", "method": "A stack is periodic, with two abrupt interfaces on InGaAs₂(001), and has no native oxide, interlayer, hydrogen or fixed charge. Both of the channel's faces end in Ga and In. The insulator has just enough extra anions to take the electrons of the faces' cut bonds. The channel is an unstrained, ordered cell of eight atoms, and not a random alloy. The insulator was melted and quenched between the faces by the learned potential PET-MAD, with every mass set to 25 u, under restraints that keep the channel whole, its back bonds free of anions, the anions apart and the film unpolarised. Then r²SCAN relaxed it for up to about eight steps at one k-point, with the channel's inner planes held, and lined up the two sides by the potentials at their atoms. The insulator's edges are medians over 6 cells of the glass alone, which PET-MAD quenched and r²SCAN relaxed. They are from PBE0 with 1/ε∞ of exact exchange, in one snapshot of PET-MAD's zero-point and 300 K vibrations. The channel's edges are HSE06's at r²SCAN's lattice, with the valence edge raised as spin–orbit coupling raises r²SCAN's. The code is our DFT code, but for the channel's lattice and spin–orbit shift and the glass's ε∞, which are VASP's.", "check_against_measurements": {"summary": "This method failed its check, against internal photoemission from one group on 12 channels and photoemission from seven groups on silicon. Between channels, a change in the insulator's conduction edge over the channel's valence edge was 0.68 eV off (root mean square), where 0.5 was allowed and predicting no change gives 0.70. A change of insulator was 0.69 eV off for electrons, against 0.64, and 0.87 for holes, against 0.92. Without silica, both were about twice as far off as predicting no change. Against internal photoemission, the conduction edges of insulators other than silica lay 0.5 eV too low on silicon, on average, and 0.5 eV too high on germanium. Barriers for holes were 0.7 eV too high on average, and Al₂O₃'s and HfO₂'s on silicon 0.9 to 2.3 eV too high. Nine of the alloy channels weren't compared, SiGe among them. The channel's gap, which the barrier for electrons subtracts, is unchecked, as are the density, the permittivity and the bonds.", "properties": {}}, "caveats": ["The potential feels no long-range field, and it sets where the ions near the interface end up, and so the interface's dipole. Melting eight pairs again in r²SCAN moved their mean barriers by up to 0.7 eV, and the standard errors leave that out.", "A stack has a gap if r²SCAN gives it over 0.3 eV at its one k-point. The others are averaged in, and the mean is unsound if they are the majority.", "By our own rule, a cell is partly crystallised if its cations' strongest Bragg peak is over half a perfect crystal's. Glassy ones have 0.15 to 0.4 of it, and some lie between.", "The hybrid's gaps of these glasses can miss those of real films by about 2 eV either way. Silica's is 9.9 eV against a measured 8.9 (Afanas'ev and Stesmans, 2000)."], "against_photoemission": "This very pair wasn't compared. In the check's HfO₂ on InGaAs₂, the insulator's conduction edge over the channel's valence edge is within 0.1 eV of one group's measured value, and the barrier for holes is 0.55 eV above what follows from that group's gap of the insulator. Nitrogen moves the valence edge, and this design may miss by another amount.", "this_stack": {"electron_barrier_ev": 1.737, "hole_barrier_ev": 2.487, "r2scan_gap_at_one_k_point_ev": 1.439}, "mean_of_all_stacks": {"electron_barrier_ev": 1.902, "hole_barrier_ev": 2.322, "percent_with_a_gap": 100.0}, "partly_crystallised": false, "strongest_bragg_peak_of_the_cations": 0.176, "mean_atom_of_the_channel_faces": {"bonds_to_insulator_anions": 2.25, "bonds_to_insulator_cations": 0.062, "bonds_along_the_face": 0.0, "share_with_under_four_bonds": 0.0}, "largest_force_left_ev_angstrom": 0.074, "quench_ps": 14.4, "structure_from_learned_potential": {"lattice_angstrom": [[11.782, 0.0, 0.0], [0.0, 11.782, 0.0], [0.0, 0.0, 31.759]], "sites_fractional": [["Ga", 0.0385, 0.0093, 0.4719], ["In", 0.2303, 0.2418, 0.476], ["Ga", 0.9885, 0.4992, 0.4705], ["In", 0.2872, 0.7774, 0.4637], ["Ga", 0.4894, 0.0101, 0.4531], ["In", 0.78, 0.2613, 0.4686], ["Ga", 0.5546, 0.4866, 0.4594], ["In", 0.7327, 0.7431, 0.4554], ["As", 0.1138, 0.3779, 0.4249], ["As", 0.3685, 0.1403, 0.4154], ["As", 0.1252, 0.8747, 0.4195], ["As", 0.4016, 0.6167, 0.4234], ["As", 0.6379, 0.3555, 0.4099], ["As", 0.9021, 0.121, 0.4235], ["As", 0.6137, 0.8829, 0.411], ["As", 0.8951, 0.6331, 0.4189], ["Ga", 0.003, 0.2526, 0.3738], ["In", 0.2501, 0.0019, 0.3703], ["Ga", 0.0078, 0.7548, 0.3713], ["In", 0.2511, 0.501, 0.375], ["Ga", 0.4977, 0.2457, 0.3692], ["In", 0.7607, 0.0108, 0.3715], ["Ga", 0.499, 0.7471, 0.3701], ["In", 0.7589, 0.5067, 0.3702], ["As", 0.1151, 0.125, 0.3246], ["As", 0.385, 0.375, 0.3246], ["As", 0.1151, 0.625, 0.3246], ["As", 0.385, 0.875, 0.3246], ["As", 0.6151, 0.125, 0.3246], ["As", 0.885, 0.375, 0.3246], ["As", 0.6151, 0.625, 0.3246], ["As", 0.885, 0.875, 0.3246], ["Ga", 0.0, 0.0, 0.2782], ["In", 0.25, 0.25, 0.2782], ["Ga", 0.0, 0.5, 0.2782], ["In", 0.25, 0.75, 0.2782], ["Ga", 0.5, 0.0, 0.2782], ["In", 0.75, 0.25, 0.2782], ["Ga", 0.5, 0.5, 0.2782], ["In", 0.75, 0.75, 0.2782], ["As", 0.1151, 0.375, 0.2319], ["As", 0.385, 0.125, 0.2319], ["As", 0.1151, 0.875, 0.2319], ["As", 0.385, 0.625, 0.2319], ["As", 0.6151, 0.375, 0.2319], ["As", 0.885, 0.125, 0.2319], ["As", 0.6151, 0.875, 0.2319], ["As", 0.885, 0.625, 0.2319], ["Ga", 0.0, 0.25, 0.1855], ["In", 0.25, 0.0, 0.1855], ["Ga", 0.0, 0.75, 0.1855], ["In", 0.25, 0.5, 0.1855], ["Ga", 0.5, 0.25, 0.1855], ["In", 0.75, 0.0, 0.1855], ["Ga", 0.5, 0.75, 0.1855], ["In", 0.75, 0.5, 0.1855], ["As", 0.1151, 0.125, 0.1391], ["As", 0.385, 0.375, 0.1391], ["As", 0.1151, 0.625, 0.1391], ["As", 0.385, 0.875, 0.1391], ["As", 0.6151, 0.125, 0.1391], ["As", 0.885, 0.375, 0.1391], ["As", 0.6151, 0.625, 0.1391], ["As", 0.885, 0.875, 0.1391], ["Ga", 0.9995, 0.0012, 0.0963], ["In", 0.2495, 0.2544, 0.0918], ["Ga", 0.9935, 0.5019, 0.0943], ["In", 0.2436, 0.7555, 0.0939], ["Ga", 0.4966, 0.0023, 0.0937], ["In", 0.7405, 0.2592, 0.0921], ["Ga", 0.4969, 0.5046, 0.0907], ["In", 0.7512, 0.7427, 0.0889], ["As", 0.1091, 0.3818, 0.0476], ["As", 0.3897, 0.1324, 0.0456], ["As", 0.1207, 0.8945, 0.0478], ["As", 0.3659, 0.6318, 0.0438], ["As", 0.6164, 0.3886, 0.0403], ["As", 0.877, 0.1165, 0.0541], ["As", 0.597, 0.8706, 0.0479], ["As", 0.9033, 0.6286, 0.0432], ["Ga", 0.0016, 0.2306, 0.0119], ["In", 0.2589, 0.0107, 0.9982], ["Ga", 0.9988, 0.8135, 0.995], ["In", 0.1895, 0.5535, 0.002], ["Ga", 0.5265, 0.2338, 0.9994], ["In", 0.7425, 0.9938, 0.0086], ["Ga", 0.453, 0.7824, 0.0009], ["In", 0.7962, 0.4764, 0.9986], ["Nb", 0.0875, 0.7347, 0.9078], ["Hf", 0.1311, 0.9739, 0.8181], ["O", 0.2461, 0.2081, 0.6937], ["O", 0.5771, 0.1383, 0.7165], ["O", 0.1033, 0.696, 0.9678], ["N", 0.1569, 0.6049, 0.8834], ["N", 0.6995, 0.3682, 0.7467], ["Hf", 0.2003, 0.6839, 0.8228], ["O", 0.3486, 0.9689, 0.7365], ["O", 0.6437, 0.0024, 0.6577], ["O", 0.7493, 0.6135, 0.5733], ["O", 0.5234, 0.6416, 0.8041], ["Hf", 0.3203, 0.3895, 0.5561], ["O", 0.8968, 0.315, 0.9798], ["O", 0.3306, 0.5329, 0.654], ["Hf", 0.2536, 0.5957, 0.7078], ["Hf", 0.8288, 0.3494, 0.7941], ["N", 0.107, 0.001, 0.7446], ["O", 0.2254, 0.0211, 0.9325], ["Nb", 0.5413, 0.7183, 0.7499], ["Hf", 0.8199, 0.2351, 0.5845], ["Hf", 0.925, 0.9282, 0.7443], ["O", 0.9972, 0.3367, 0.8878], ["O", 0.935, 0.0387, 0.6905], ["O", 0.0234, 0.6148, 0.6063], ["Hf", 0.0915, 0.2789, 0.5892], ["Hf", 0.0054, 0.0109, 0.5748], ["O", 0.2053, 0.7612, 0.5203], ["O", 0.4802, 0.6886, 0.5484], ["O", 0.7297, 0.244, 0.9051], ["O", 0.4678, 0.462, 0.5892], ["Hf", 0.8092, 0.8498, 0.925], ["Hf", 0.6346, 0.9757, 0.735], ["Hf", 0.7305, 0.4885, 0.5271], ["N", 0.3853, 0.2861, 0.5102], ["O", 0.8595, 0.4233, 0.4934], ["O", 0.1673, 0.7794, 0.6036], ["O", 0.2117, 0.8331, 0.7862], ["Nb", 0.8675, 0.3068, 0.9199], ["O", 0.8162, 0.4667, 0.9321], ["Hf", 0.5421, 0.1399, 0.6514], ["O", 0.7152, 0.2215, 0.8069], ["O", 0.0263, 0.8042, 0.7131], ["N", 0.174, 0.8363, 0.8701], ["O", 0.384, 0.7945, 0.6197], ["Hf", 0.0906, 0.2531, 0.8442], ["Nb", 0.9985, 0.4857, 0.6478], ["O", 0.3879, 0.2401, 0.7665], ["O", 0.7757, 0.9026, 0.7091], ["O", 0.5565, 0.1038, 0.4926], ["O", 0.4835, 0.006, 0.9018], ["O", 0.8425, 0.9242, 0.8685], ["O", 0.73, 0.6938, 0.9258], ["Nb", 0.21, 0.8897, 0.7269], ["Hf", 0.0594, 0.744, 0.6507], ["O", 0.0496, 0.5771, 0.5155], ["O", 0.4181, 0.488, 0.8937], ["Nb", 0.0836, 0.1144, 0.6914], ["O", 0.0297, 0.6842, 0.8147], ["O", 0.8073, 0.4347, 0.845], ["O", 0.771, 0.6847, 0.8343], ["O", 0.4292, 0.8879, 0.4884], ["Hf", 0.8971, 0.7905, 0.8294], ["O", 0.719, 0.8146, 0.6282], ["O", 0.3634, 0.9779, 0.8361], ["O", 0.6067, 0.5683, 0.8768], ["N", 0.2672, 0.562, 0.5652], ["O", 0.927, 0.2129, 0.8189], ["O", 0.636, 0.8389, 0.8806], ["O", 0.8455, 0.6323, 0.6641], ["O", 0.9613, 0.8768, 0.624], ["O", 0.6565, 0.6325, 0.729], ["O", 0.8876, 0.4149, 0.6789], ["O", 0.5223, 0.6983, 0.9593], ["Nb", 0.0537, 0.0484, 0.9286], ["Hf", 0.2123, 0.2858, 0.7542], ["Hf", 0.8213, 0.0727, 0.8295], ["O", 0.713, 0.9776, 0.9429], ["Nb", 0.2591, 0.47, 0.8933], ["O", 0.2271, 0.3273, 0.873], ["O", 0.4241, 0.0109, 0.6391], ["O", 0.7248, 0.39, 0.5799], ["O", 0.4934, 0.2255, 0.9434], ["Hf", 0.3033, 0.3471, 0.663], ["O", 0.9796, 0.1765, 0.5585], ["O", 0.9307, 0.7094, 0.8914], ["O", 0.4247, 0.773, 0.8826], ["O", 0.1266, 0.3889, 0.6436], ["O", 0.6667, 0.4984, 0.6551], ["O", 0.5449, 0.8436, 0.705], ["O", 0.1641, 0.3428, 0.5365], ["Hf", 0.997, 0.6455, 0.7499], ["Nb", 0.5644, 0.7111, 0.9044], ["O", 0.1846, 0.9731, 0.67], ["O", 0.5232, 0.2269, 0.5834], ["O", 0.7714, 0.0143, 0.7744], ["O", 0.8428, 0.0666, 0.6042], ["O", 0.6671, 0.0611, 0.8609], ["O", 0.5485, 0.9156, 0.577], ["O", 0.1686, 0.6187, 0.7634], ["Hf", 0.615, 0.1204, 0.924], ["O", 0.0579, 0.232, 0.7285], ["Hf", 0.5491, 0.9521, 0.8433], ["O", 0.3999, 0.6655, 0.7326], ["O", 0.472, 0.3023, 0.662], ["O", 0.0683, 0.1535, 0.6344], ["Hf", 0.5818, 0.2564, 0.7697], ["O", 0.9242, 0.142, 0.9231], ["O", 0.0935, 0.0838, 0.8687], ["O", 0.8435, 0.8361, 0.9895], ["O", 0.2316, 0.4624, 0.9493], ["O", 0.679, 0.817, 0.5116], ["O", 0.7429, 0.211, 0.5303], ["N", 0.9676, 0.9532, 0.8075], ["O", 0.3189, 0.5512, 0.8271], ["O", 0.5558, 0.6791, 0.6338], ["O", 0.9739, 0.9497, 0.5199], ["Hf", 0.5943, 0.376, 0.6196], ["O", 0.1146, 0.3575, 0.7971], ["Nb", 0.7201, 0.6503, 0.6281], ["Hf", 0.403, 0.6235, 0.6038], ["O", 0.2052, 0.1397, 0.8012], ["Nb", 0.4771, 0.5162, 0.8364], ["O", 0.9462, 0.3639, 0.5979], ["O", 0.1754, 0.0074, 0.5798], ["O", 0.5795, 0.8603, 0.7838], ["O", 0.6872, 0.2294, 0.634], ["O", 0.6502, 0.1396, 0.9884], ["Nb", 0.5347, 0.2386, 0.5238], ["Hf", 0.7619, 0.495, 0.7122], ["O", 0.2218, 0.7598, 0.6854], ["Hf", 0.7857, 0.5761, 0.88], ["Nb", 0.5345, 0.8266, 0.5306], ["O", 0.153, 0.0958, 0.4899], ["O", 0.2637, 0.4228, 0.7213], ["Nb", 0.1414, 0.6538, 0.5551], ["O", 0.5374, 0.0744, 0.7917], ["O", 0.3591, 0.872, 0.9669], ["O", 0.0901, 0.1275, 0.9814], ["O", 0.2792, 0.2892, 0.6035], ["N", 0.5967, 0.3891, 0.5064], ["O", 0.878, 0.7689, 0.7663], ["O", 0.663, 0.5924, 0.4811], ["Hf", 0.2702, 0.927, 0.6193], ["Hf", 0.3677, 0.0775, 0.7832], ["N", 0.0698, 0.5859, 0.689], ["Hf", 0.3357, 0.9175, 0.9023], ["O", 0.5189, 0.386, 0.8107], ["Hf", 0.5401, 0.8606, 0.6391], ["Hf", 0.8184, 0.9513, 0.649], ["N", 0.0036, 0.898, 0.9379], ["O", 0.8891, 0.5122, 0.7578]]}, "structure_after_r2scan": {"lattice_angstrom": [[11.782, 0.0, 0.0], [0.0, 11.782, 0.0], [0.0, 0.0, 31.759]], "sites_fractional": [["Ga", 0.0367, 0.0078, 0.471], ["In", 0.2293, 0.2375, 0.4738], ["Ga", 0.9849, 0.4955, 0.4693], ["In", 0.2844, 0.7775, 0.4632], ["Ga", 0.4885, 0.0099, 0.4512], ["In", 0.7743, 0.2589, 0.4669], ["Ga", 0.5505, 0.4859, 0.4584], ["In", 0.7322, 0.7422, 0.4552], ["As", 0.1117, 0.3761, 0.4241], ["As", 0.3677, 0.1396, 0.4137], ["As", 0.1221, 0.8716, 0.4189], ["As", 0.4002, 0.6176, 0.4233], ["As", 0.636, 0.3551, 0.4089], ["As", 0.9018, 0.1216, 0.4231], ["As", 0.6141, 0.8818, 0.4102], ["As", 0.8949, 0.633, 0.4187], ["Ga", 0.0024, 0.2518, 0.3733], ["In", 0.2475, 0.9992, 0.3703], ["Ga", 0.0067, 0.7536, 0.3707], ["In", 0.2505, 0.5004, 0.3752], ["Ga", 0.4972, 0.2457, 0.3686], ["In", 0.7611, 0.0108, 0.3717], ["Ga", 0.4983, 0.7469, 0.37], ["In", 0.7587, 0.5069, 0.3704], ["As", 0.1151, 0.125, 0.3246], ["As", 0.385, 0.375, 0.3246], ["As", 0.1151, 0.625, 0.3246], ["As", 0.385, 0.875, 0.3246], ["As", 0.6151, 0.125, 0.3246], ["As", 0.885, 0.375, 0.3246], ["As", 0.6151, 0.625, 0.3246], ["As", 0.885, 0.875, 0.3246], ["Ga", 0.0, 0.0, 0.2782], ["In", 0.25, 0.25, 0.2782], ["Ga", 0.0, 0.5, 0.2782], ["In", 0.25, 0.75, 0.2782], ["Ga", 0.5, 0.0, 0.2782], ["In", 0.75, 0.25, 0.2782], ["Ga", 0.5, 0.5, 0.2782], ["In", 0.75, 0.75, 0.2782], ["As", 0.1151, 0.375, 0.2319], ["As", 0.385, 0.125, 0.2319], ["As", 0.1151, 0.875, 0.2319], ["As", 0.385, 0.625, 0.2319], ["As", 0.6151, 0.375, 0.2319], ["As", 0.885, 0.125, 0.2319], ["As", 0.6151, 0.875, 0.2319], ["As", 0.885, 0.625, 0.2319], ["Ga", 0.0, 0.25, 0.1855], ["In", 0.25, 0.0, 0.1855], ["Ga", 0.0, 0.75, 0.1855], ["In", 0.25, 0.5, 0.1855], ["Ga", 0.5, 0.25, 0.1855], ["In", 0.75, 0.0, 0.1855], ["Ga", 0.5, 0.75, 0.1855], ["In", 0.75, 0.5, 0.1855], ["As", 0.1151, 0.125, 0.1391], ["As", 0.385, 0.375, 0.1391], ["As", 0.1151, 0.625, 0.1391], ["As", 0.385, 0.875, 0.1391], ["As", 0.6151, 0.125, 0.1391], ["As", 0.885, 0.375, 0.1391], ["As", 0.6151, 0.625, 0.1391], ["As", 0.885, 0.875, 0.1391], ["Ga", 0.9999, 0.0006, 0.0959], ["In", 0.2514, 0.2532, 0.0916], ["Ga", 0.9959, 0.5, 0.0938], ["In", 0.2465, 0.7526, 0.0935], ["Ga", 0.4967, 0.0023, 0.0936], ["In", 0.7416, 0.2578, 0.0918], ["Ga", 0.4976, 0.5033, 0.0902], ["In", 0.7517, 0.7425, 0.0892], ["As", 0.111, 0.3796, 0.047], ["As", 0.3918, 0.1319, 0.045], ["As", 0.1216, 0.8925, 0.0481], ["As", 0.3671, 0.6285, 0.0424], ["As", 0.6172, 0.3863, 0.0393], ["As", 0.8762, 0.1137, 0.0531], ["As", 0.5957, 0.8683, 0.0486], ["As", 0.9038, 0.6276, 0.0432], ["Ga", 0.0018, 0.2287, 0.0116], ["In", 0.2551, 0.0141, 0.9984], ["Ga", 0.9997, 0.8098, 0.9957], ["In", 0.1873, 0.5536, 0.0013], ["Ga", 0.5294, 0.2296, 0.9978], ["In", 0.74, 0.9896, 0.0079], ["Ga", 0.4513, 0.7846, 0.0007], ["In", 0.7978, 0.4732, 0.9989], ["Nb", 0.0828, 0.7342, 0.9068], ["Hf", 0.1182, 0.9708, 0.8173], ["O", 0.2356, 0.2073, 0.6918], ["O", 0.5695, 0.1378, 0.7134], ["O", 0.1026, 0.6952, 0.9673], ["N", 0.1494, 0.603, 0.8816], ["N", 0.6914, 0.3656, 0.744], ["Hf", 0.1906, 0.6805, 0.8213], ["O", 0.3346, 0.9674, 0.7357], ["O", 0.6343, 0.0009, 0.6552], ["O", 0.7432, 0.6129, 0.5708], ["O", 0.5101, 0.6428, 0.8031], ["Hf", 0.3135, 0.3858, 0.5545], ["O", 0.8979, 0.3181, 0.9807], ["O", 0.3227, 0.5313, 0.6526], ["Hf", 0.2452, 0.5941, 0.7061], ["Hf", 0.8213, 0.3457, 0.7917], ["N", 0.0935, 0.9976, 0.7431], ["O", 0.2219, 0.019, 0.9314], ["Nb", 0.5313, 0.7181, 0.7485], ["Hf", 0.8129, 0.2341, 0.583], ["Hf", 0.9127, 0.9251, 0.7425], ["O", 0.9852, 0.33, 0.8862], ["O", 0.9241, 0.036, 0.6883], ["O", 0.0165, 0.6103, 0.6044], ["Hf", 0.085, 0.2762, 0.5877], ["Hf", 0.9973, 0.0086, 0.5738], ["O", 0.2026, 0.7607, 0.5195], ["O", 0.472, 0.6864, 0.5458], ["O", 0.7303, 0.2334, 0.9034], ["O", 0.4605, 0.4588, 0.5882], ["Hf", 0.8132, 0.8452, 0.926], ["Hf", 0.6245, 0.9748, 0.7317], ["Hf", 0.7265, 0.4866, 0.5253], ["N", 0.381, 0.2826, 0.5088], ["O", 0.8552, 0.4197, 0.4918], ["O", 0.1571, 0.7763, 0.6024], ["O", 0.2007, 0.8318, 0.7851], ["Nb", 0.8622, 0.302, 0.9208], ["O", 0.8073, 0.4619, 0.9314], ["Hf", 0.5337, 0.1387, 0.6479], ["O", 0.7064, 0.2191, 0.8035], ["O", 0.0169, 0.8011, 0.7116], ["N", 0.1629, 0.8356, 0.8682], ["O", 0.3752, 0.7908, 0.6184], ["Hf", 0.0813, 0.2487, 0.8423], ["Nb", 0.9911, 0.4831, 0.6461], ["O", 0.3746, 0.2371, 0.7645], ["O", 0.7652, 0.9002, 0.7067], ["O", 0.5556, 0.1085, 0.4892], ["O", 0.4799, 0.9979, 0.9006], ["O", 0.8279, 0.9173, 0.8677], ["O", 0.7223, 0.6989, 0.9208], ["Nb", 0.1968, 0.8861, 0.7255], ["Hf", 0.0467, 0.7408, 0.6485], ["O", 0.0444, 0.5761, 0.5138], ["O", 0.409, 0.4795, 0.8909], ["Nb", 0.0731, 0.1103, 0.6898], ["O", 0.0206, 0.6814, 0.8129], ["O", 0.7976, 0.4298, 0.8426], ["O", 0.7673, 0.672, 0.8313], ["O", 0.4257, 0.8882, 0.4859], ["Hf", 0.8859, 0.7849, 0.8286], ["O", 0.71, 0.8142, 0.6254], ["O", 0.3587, 0.9746, 0.835], ["O", 0.5957, 0.5632, 0.8756], ["N", 0.2604, 0.5586, 0.5634], ["O", 0.9183, 0.2082, 0.8167], ["O", 0.607, 0.8229, 0.8693], ["O", 0.8415, 0.6383, 0.6611], ["O", 0.9509, 0.8743, 0.622], ["O", 0.6456, 0.6308, 0.7277], ["O", 0.8766, 0.416, 0.6764], ["O", 0.5285, 0.7068, 0.9599], ["Nb", 0.0521, 0.0459, 0.9291], ["Hf", 0.2016, 0.2843, 0.7518], ["Hf", 0.8125, 0.0695, 0.8272], ["O", 0.7033, 0.9645, 0.9415], ["Nb", 0.2494, 0.4676, 0.8918], ["O", 0.2132, 0.325, 0.8721], ["O", 0.4146, 0.0085, 0.6368], ["O", 0.7175, 0.3885, 0.5782], ["O", 0.4928, 0.2168, 0.9421], ["Hf", 0.2959, 0.3461, 0.6614], ["O", 0.9737, 0.1741, 0.5567], ["O", 0.9261, 0.7107, 0.8905], ["O", 0.3987, 0.7545, 0.889], ["O", 0.1198, 0.3864, 0.642], ["O", 0.6611, 0.5, 0.6531], ["O", 0.5356, 0.8412, 0.7024], ["O", 0.1575, 0.3399, 0.5351], ["Hf", 0.9884, 0.6433, 0.7486], ["Nb", 0.5505, 0.7072, 0.9029], ["O", 0.1758, 0.9722, 0.6688], ["O", 0.5182, 0.2216, 0.5825], ["O", 0.7609, 0.0115, 0.7723], ["O", 0.834, 0.0651, 0.602], ["O", 0.6589, 0.0591, 0.8586], ["O", 0.5391, 0.9138, 0.5748], ["O", 0.1604, 0.6173, 0.7617], ["Hf", 0.6122, 0.1108, 0.9226], ["O", 0.047, 0.2292, 0.7261], ["Hf", 0.54, 0.9551, 0.8392], ["O", 0.3894, 0.6676, 0.731], ["O", 0.4645, 0.3013, 0.6604], ["O", 0.0586, 0.1489, 0.6326], ["Hf", 0.5727, 0.2541, 0.7668], ["O", 0.9227, 0.1401, 0.9282], ["O", 0.0806, 0.0805, 0.8683], ["O", 0.8434, 0.834, 0.9904], ["O", 0.225, 0.4624, 0.9479], ["O", 0.674, 0.816, 0.5106], ["O", 0.737, 0.2114, 0.5287], ["N", 0.955, 0.9505, 0.8065], ["O", 0.3079, 0.545, 0.8246], ["O", 0.5494, 0.6774, 0.6309], ["O", 0.9701, 0.9486, 0.5186], ["Hf", 0.5889, 0.3755, 0.6188], ["O", 0.1022, 0.3534, 0.7951], ["Nb", 0.7145, 0.6502, 0.6255], ["Hf", 0.396, 0.6208, 0.6016], ["O", 0.1932, 0.1361, 0.8004], ["Nb", 0.466, 0.5131, 0.834], ["O", 0.9391, 0.3604, 0.5967], ["O", 0.167, 0.0048, 0.5788], ["O", 0.5699, 0.8608, 0.7803], ["O", 0.6811, 0.2289, 0.6326], ["O", 0.6538, 0.1366, 0.9862], ["Nb", 0.5309, 0.2386, 0.5226], ["Hf", 0.7523, 0.4942, 0.7111], ["O", 0.2109, 0.7587, 0.6835], ["Hf", 0.7705, 0.5685, 0.8784], ["Nb", 0.5283, 0.8242, 0.5285], ["O", 0.1552, 0.09, 0.4879], ["O", 0.2539, 0.4214, 0.7199], ["Nb", 0.1356, 0.6526, 0.5535], ["O", 0.5263, 0.0749, 0.788], ["O", 0.3557, 0.875, 0.9679], ["O", 0.0938, 0.1254, 0.982], ["O", 0.2719, 0.2867, 0.6023], ["N", 0.5898, 0.3906, 0.5058], ["O", 0.8689, 0.7664, 0.7649], ["O", 0.6617, 0.5901, 0.4788], ["Hf", 0.2621, 0.9247, 0.6182], ["Hf", 0.3557, 0.0757, 0.7821], ["N", 0.0617, 0.5828, 0.6876], ["Hf", 0.3327, 0.9124, 0.9029], ["O", 0.5093, 0.3849, 0.8071], ["Hf", 0.5313, 0.8579, 0.6367], ["Hf", 0.8082, 0.9502, 0.6465], ["N", 0.0024, 0.8945, 0.9388], ["O", 0.8799, 0.5092, 0.7558]]}, "definitions": "The barrier for holes is the channel's valence edge less the insulator's, and that for electrons is the insulator's conduction edge less the channel's. By our own rule, the glass's valence edge passes over one filled level for every 20 anions, which in oxides usually puts it 0.2 to 0.7 eV under the highest, and with nitrogen can put it further. Its conduction edge passes over up to as many empty levels that are spread over fewer than ten atoms.", "run_times": ["r²SCAN and HSE06 on the channel's crystal in our DFT code (8 atoms): 279 s on 16 vCPUs (AMD EPYC).", "melt, quench and vibrations of the glass with PET-MAD, 6 runs (101 atoms): 1,010 to 2,439 s each on 4 vCPUs (AMD EPYC, Intel Xeon).", "r²SCAN relaxation of the glass in our DFT code, 6 runs (101 atoms): 142 to 716 s each on 16 vCPUs (AMD EPYC, Intel Xeon).", "levels of the glass in our DFT code, once with HSE06 and twice with dielectric-dependent PBE0, 6 runs (101 atoms): 367 to 940 s each on 16 vCPUs (AMD EPYC, Intel Xeon).", "melt and quench of the insulator on the channel with PET-MAD, 10 runs (240 atoms): 1,214 to 1,780 s each on 16 vCPUs (AMD EPYC).", "r²SCAN relaxation of the stack in our DFT code, 10 runs (240 atoms): 435 to 1,199 s each on 16 vCPUs (Intel Xeon)."]}